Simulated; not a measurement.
{"formula": "Ca2EuP2", "space_group": "P-3m1", "property": "magnetic ordering temperature, exchange couplings and magnons", "method": {"name": "r²SCAN+U (U = 5.4 eV on Eu) linear response, with a classical Monte Carlo", "program": "The DFT code and UppASD 6.0.2"}, "notes": ["These values belong to the calculated collinear order, which may well not be the real one, and another order would have others.", "The spins are turned slightly, with all the electrons free to relax, and the energy is mapped on E = −Σ J e·e over pairs of unit vectors, so a positive J favours parallel spins.", "The model leaves out anisotropy, which can hold a collinear order against a small gain.", "The Curie–Weiss temperature is much rougher than an ordering temperature, and can have the wrong sign where couplings compete.", "A coupling's neighbours are the number of such pairs that an atom of its first site has, on average.", "The remaining notes are on the crystal's structure and ground state.", "r²SCAN can make the volume of a compound of divalent Eu 5% too small."], "caution": "Some of these results are doubtful; see the notes after them.", "values": {"curie_temperature_K": null, "mean_field_temperature_K": null, "curie_weiss_temperature_K": 5.2, "model_keeps_the_order": false, "magnon_bandwidth_meV": null, "mean_spins_with_what_they_induce_μB": {"Eu": 7.0}, "chief_couplings": [{"pair": "Eu–Eu", "distance_Å": 4.66, "neighbours": 6, "J_meV": 0.27}, {"pair": "Eu–Eu", "distance_Å": 8.62, "neighbours": 12, "J_meV": -0.01}, {"pair": "Eu–Eu", "distance_Å": 9.31, "neighbours": 6, "J_meV": -0.02}]}, "structure": {"cell": {"a": 4.656, "c": 7.251}, "sites": [["Ca", "2d", "1/3", "2/3", 0.3499], ["Eu", "1a", 0, 0, 0], ["P", "2d", "1/3", "2/3", 0.7647]], "relaxed_in": "r²SCAN+rVV10", "starting_structure": "a guess, made by putting other elements into another crystal's structure, and relaxing or resizing it with learned potentials"}, "ground_state": {"method": "r²SCAN+rVV10", "program": "dft", "energy_above_hull_meV_per_atom": 25, "magnetic_order": "ferromagnetic", "kind_of_order_is_decided_in_this_method": false}, "notes_on_the_results": {"notes": ["Europium's couplings are weak, so they can be sensitive to the PAW data, to the U, and to the orbitals on which that acts, which here are orthogonalised pseudo-atomic ones.", "In this calculation it is an insulator.", "All of one atom's couplings add up to: Eu +1.34 meV. The model fades them out between 7 and 14 Å, and each sum is of the faded ones, though the chief couplings are given whole.", "Cooled in UppASD, the model ends in another collinear order, 0.17 meV per spin below this order. That gain is 20.0% of the cooled state's energy. In that state the Eu–Eu pairs at 8.62 Å that are parallel in this order have a mean cosine of −1.00, and the Eu–Eu pairs at 10.84 Å that are parallel in this order have a mean cosine of −1.00.", "In a classical Monte Carlo (UppASD) the cooled state orders at 4.4 K, against 6.5 K in mean field. Since that state isn't the collinear order that was calculated, neither of its temperatures is given as a value. Couplings from small turns may not hold so far from the calculated order, so they suggest only that turning some spins would lower it.", "The response is on a k-mesh of 196 points, with a smearing of 0.05 eV.", "The remaining notes are on the crystal's structure and ground state.", "The magnetic order is undecided, since the lowest states are too close to rank with confidence.", "r²SCAN puts europium's filled 4f states too high, which often closes a gap, and then makes its magnetic order unreliable. In that functional the crystal's electrons nearly fill whole bands, so the real one may well be a semiconductor.", "r²SCAN+rVV10 can choose the wrong magnetic order in a metal."]}, "run_times": {"this_property": ["r²SCAN+U single point (5 atoms, 144 k-points, spin-polarised, light settings): 5 s on 4 vCPUs (AMD EPYC).", "r²SCAN+U single point with exchange couplings (5 atoms, 196 k-points, spin-polarised): 5.0 min on 4 vCPUs (Intel Xeon).", "UppASD, classical Heisenberg Monte Carlo temperature scan with the model's ground state (1 spin and 37 couplings per cell, supercells of some thousands of spins): 2.0 min on 2 vCPUs (AMD EPYC).", "Together these used 24 vCPU-minutes."]}}